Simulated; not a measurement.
{"formula": "MgZn3O4", "space_group": "Pmn2_1", "property": "point defect", "of": {"defect": "Cr on Mg's site"}, "method": {"name": "HSE06 supercell at one k-point, with the atoms held where r²SCAN left them after a search in PBEsol, and corrected for its size", "program": "VASP 6.6.1, with our DFT code for the band gap and the permittivities, and pydefect 0.10.1 for the correction", "known_error": "Twelve levels of V to Ni in five semiconductors, none an oxide or halide, lay 0.2 eV too near the valence band on average and up to 0.75."}, "notes": ["Charges from +4 to 0 were calculated, in a supercell of 64 atoms whose images lie 10.0 Å apart. There, at one mean-value k-point, away from Γ, VASP relaxed 26 defect structures with PBEsol, and then, with r²SCAN, the best at each charge that the defect held. A relaxation stops, often at its first step in the second functional, once it is predicted to gain under 4 meV more in the first or 8 meV in the second, and that gain is counted. One that runs out of steps may have up to 50 meV left. The size correction (after Kumagai and Oba) uses a static permittivity of 7.6 to 8.5 by axis.", "Only the nearest neighbours are listed, so longer bonds may be left out.", "The remaining notes are on the crystal's structure and ground state.", "The gap of an oxide of Zn, Cd, In or tetravalent Sn in r²SCAN is often half the real one."], "caution": "Some of these results are doubtful; see the notes after them.", "values": {"host_band_gap_eV": 3.2, "stable_charges": [2, 1, 0], "further_charges_may_be_stable": true, "transition_levels": [{"charges": "+2/+1", "above_valence_band_eV": 1.63, "below_conduction_band_eV": 1.57}, {"charges": "+1/0", "above_valence_band_eV": null, "below_conduction_band_eV": null}]}, "structure": {"cell": {"a": 6.486, "b": 5.617, "c": 5.187}, "sites": [["Mg", "2a", 0, 0.1659, 0], ["Zn", "2a", 0, 0.8307, 0.4997], ["Zn", "4b", 0.2499, 0.3342, 0.5], ["O", "2a", 0, 0.1657, 0.6195], ["O", "2a", 0, 0.8339, 0.1175], ["O", "4b", 0.2487, 0.3326, 0.1178]], "relaxed_in": "r²SCAN", "starting_structure": "a calculated one from the Alexandria database"}, "ground_state": {"method": "r²SCAN", "program": "our DFT code", "energy_above_hull_meV_per_atom": 24, "magnetic_order": "none"}, "notes_on_the_results": {"notes": ["VASP then ran HSE06 on five of the defect's structures and on the perfect cell, with the atoms held. Those are the states that were stable in r²SCAN or might become so, and the hybrid hasn't tested any other charge. The valence-band top is the perfect cell's highest level, moved by r²SCAN's step from its k-point to the true top, and the gap of 3.2 eV is HSE06's by our DFT code.", "A carrier that is widely spread in r²SCAN isn't shown to be localised in the hybrid. In so small a cell its exchange with itself and the size correction then make its level too deep, so that isn't settled.", "As the Fermi level rises through the gap, the defect's charge goes from +2 to +1, then 0. (+2/+1) lies 1.63 eV above the valence-band top and 1.57 eV below the conduction-band bottom. (+1/0) isn't settled, and came out 3.09 eV above the valence-band top and 0.11 eV below the conduction-band bottom. No negative state was found to be stable in the gap.", "Counting from the valence-band top, the study from r²SCAN's energies, in the same gap, has (+2/+1) at 1.98 eV; (+1/0) not settled.", "At a charge of +2, with two unpaired electrons and 97% of the atoms' spin on one Cr, it has 4 O at 1.80 Å, where Mg had 4 O at 1.97 Å. At a charge of +1, with three unpaired electrons and 97% of the atoms' spin on one Cr, it has 4 O at 1.90 to 1.94 Å, where Mg had 4 O at 1.97 Å. At a charge of 0, with four unpaired electrons and 96% of the atoms' spin on one Cr, it has 4 O at 1.95 to 2.10 Å, where Mg had 4 O at 1.97 Å.", "At a charge of 0, HSE06 leaves a force of 0.9 eV/Å, net of any in the perfect cell, on an atom, so that state might gain up to some tenths of an eV by relaxing.", "At a charge of 0 at least one starting structure didn't settle, or rearranged the whole cell, and is left out. Where Cr has a partly filled d or f shell, its levels are less sure, since its structures and spins are r²SCAN's, and a hybrid too can misplace such a shell. No run was made at a negative charge, since the search stops where PBEsol shows no level of the defect's own for more electrons, so such a state isn't ruled out.", "HSE06 often makes so wide a gap too narrow, by a few tenths of an eV or, in the widest, by over 2 eV, so levels may lie further from one edge or both than is given, and one just inside the true gap may be missed."]}, "run_times": {"this_property": ["Our DFT code, r²SCAN single point (16 atoms, 48 k-points): 11 s on 4 vCPUs (AMD EPYC).", "Our DFT code, HSE06 single point with band energies (16 atoms, 54 k-points, bands at 1 k-point): 48 s on 16 vCPUs (AMD EPYC).", "Our DFT code, r²SCAN single point with band energies (16 atoms, 108 k-points, bands at 4 k-points): 14 s on 4 vCPUs (AMD EPYC).", "Our DFT code, r²SCAN DFPT Γ-point phonons, permittivity and Born charges with their ground state (16 atoms, 96 k-points, further k-points of its own for the field's response): 77 s on 16 vCPUs (AMD EPYC).", "pydefect, finite-size charge corrections, 26 runs: 1 to 3 s each on 4 vCPUs, summing to 57 s.", "Its runs, timed or not, include those on the perfect crystal, and the semilocal search for the defect's structures."]}}